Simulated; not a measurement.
{"formula": "Zr3Ag4Zn2", "space_group": "Cccm", "property": "plasma frequency and Fermi velocity", "method": {"name": "r²SCAN", "program": "The DFT code and BoltzTraP2 26.3.1", "known_error": "In our tests on 28 metals, its plasma frequencies missed the measured ones by 13% in the median and were mostly too high, most of all in the magnets Fe and FeSn, at 1.7 and 2.6 times the measured."}, "notes": ["BoltzTraP2 interpolated the bands from 784 irreducible k-points. The sums over the Fermi surface are at 300 K, without spin–orbit coupling. The plasma frequency is Drude's, unscreened. All electrons are taken to have one mean free path λ, which isn't calculated. Correlations that make electrons heavier are left out."], "values": {"plasma_frequency_eV": 3.82, "rms_fermi_velocity_1e5_m_per_s": 5.51, "resistivity_times_mean_free_path_1e-16_ohm_m2": 21.0, "lowest_plasma_frequency_eV": 2.2, "highest_plasma_frequency_eV": 5.83, "resistivity_times_mean_free_path_along_best_axis_1e-16_ohm_m2": 9.98, "resistivity_times_mean_free_path_along_worst_axis_1e-16_ohm_m2": 48.3}, "structure": {"cell": {"a": 8.111, "b": 14.082, "c": 5.641}, "sites": [["Zr", "4a", 0, 0, 0.25], ["Zr", "8h", 0, 0.3344, 0.25], ["Ag", "8l", 0.1591, 0.1668, 0], ["Ag", "8l", 0.1707, 0.5039, 0], ["Zn", "8l", 0.17, 0.8294, 0]], "relaxed_in": "r²SCAN", "starting_structure": "a calculated one from the Alexandria database"}, "ground_state": {"method": "r²SCAN", "program": "dft", "energy_above_hull_meV_per_atom": 24, "magnetic_order": "none"}, "notes_on_the_results": {"notes": ["The plasma frequency is 5.83 eV along c, 2.21 along a and 2.20 along b, with a root mean square of 3.82. On their own k-mesh, these sums have 0.33 states per eV and atom at the Fermi level.", "The resistivity times λ is 9.98 × 10⁻¹⁶ Ω m² along c, 45.2 along a and 48.3 along b, with a harmonic mean of 21.0."]}, "run_times": {"this_property": ["r²SCAN single point with band energies, 7 runs (18 atoms, 175 k-points): from 9 s (bands at 52 k-points) to 63 s (bands at 295 k-points) on 16 vCPUs, summing to 4.7 min.", "BoltzTraP2, band interpolation and Boltzmann transport, 4 runs (18 atoms, 10 bands): from 3 s (52 irreducible k-points) to 8 s (784 irreducible k-points) on 4 vCPUs (AMD EPYC), summing to 20 s.", "Together these used 77 vCPU-minutes."]}}